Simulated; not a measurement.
{"material": "amorphous Al₀.₉Ta₀.₁O₁.₆ on InAs", "family": "amorphous insulators on silicon, germanium and other cubic channels", "design": {"channel": "InAs", "host": "Al", "guest": "Ta", "share": 0.1, "nitrogen": 0}, "what": "one periodic stack of amorphous Al₀.₉Ta₀.₁O₁.₆ and InAs(001), with two interfaces", "formula": "Al63In48Ta7As40O124", "method": "A stack is periodic, with two abrupt interfaces on InAs(001), and has no native oxide, interlayer, hydrogen or fixed charge. Both of the channel's faces end in In. The insulator has just enough extra anions to take the electrons of the faces' cut bonds. The insulator was melted and quenched between the faces by the learned potential PET-MAD, with every mass set to 25 u, under restraints that keep the channel whole, its back bonds free of anions, the anions apart and the film unpolarised. Then r²SCAN relaxed it for up to about eight steps at one k-point, with the channel's inner planes held, and lined up the two sides by the potentials at their atoms. The insulator's edges are medians over 6 cells of the glass alone, which PET-MAD quenched and r²SCAN relaxed. They are from PBE0 with 1/ε∞ of exact exchange, in one snapshot of PET-MAD's zero-point and 300 K vibrations. The channel's edges are HSE06's at r²SCAN's lattice, with the valence edge raised as spin–orbit coupling raises r²SCAN's. The code is our DFT code, but for the channel's lattice and spin–orbit shift and the glass's ε∞, which are VASP's.", "check_against_measurements": {"summary": "This method failed its check, against internal photoemission from one group on 12 channels and photoemission from seven groups on silicon. Between channels, a change in the insulator's conduction edge over the channel's valence edge was 0.68 eV off (root mean square), where 0.5 was allowed and predicting no change gives 0.70. A change of insulator was 0.69 eV off for electrons, against 0.64, and 0.87 for holes, against 0.92. Without silica, both were about twice as far off as predicting no change. Against internal photoemission, the conduction edges of insulators other than silica lay 0.5 eV too low on silicon, on average, and 0.5 eV too high on germanium. Barriers for holes were 0.7 eV too high on average, and Al₂O₃'s and HfO₂'s on silicon 0.9 to 2.3 eV too high. Nine of the alloy channels weren't compared, SiGe among them. The channel's gap, which the barrier for electrons subtracts, is unchecked, as are the density, the permittivity and the bonds.", "properties": {}}, "caveats": ["The potential feels no long-range field, and it sets where the ions near the interface end up, and so the interface's dipole. Melting eight pairs again in r²SCAN moved their mean barriers by up to 0.7 eV, and the standard errors leave that out.", "A stack has a gap if r²SCAN gives it over 0.3 eV at its one k-point. The others are averaged in, and the mean is unsound if they are the majority.", "By our own rule, a cell is partly crystallised if its cations' strongest Bragg peak is over half a perfect crystal's. Glassy ones have 0.15 to 0.4 of it, and some lie between.", "The hybrid's gaps of these glasses can miss those of real films by about 2 eV either way. Silica's is 9.9 eV against a measured 8.9 (Afanas'ev and Stesmans, 2000)."], "against_photoemission": "This very pair wasn't compared. In the check's Al₂O₃ on InAs, the insulator's conduction edge over the channel's valence edge is 0.26 eV above one group's measured value, and the barrier for holes is 0.80 eV above what follows from that group's gap of the insulator. This design may miss by another amount.", "this_stack": {"electron_barrier_ev": 4.431, "hole_barrier_ev": 2.486, "r2scan_gap_at_one_k_point_ev": 1.086}, "mean_of_all_stacks": {"electron_barrier_ev": 3.912, "hole_barrier_ev": 3.007, "percent_with_a_gap": 100.0}, "partly_crystallised": false, "strongest_bragg_peak_of_the_cations": 0.203, "mean_atom_of_the_channel_faces": {"bonds_to_insulator_anions": 2.25, "bonds_to_insulator_cations": 0.375, "bonds_along_the_face": 0.0, "share_with_under_four_bonds": 0.125}, "largest_force_left_ev_angstrom": 0.089, "quench_ps": 13.8, "structure_from_learned_potential": {"lattice_angstrom": [[12.219, 0.0, 0.0], [0.0, 12.219, 0.0], [0.0, 0.0, 33.311]], "sites_fractional": [["In", 0.0284, 0.0228, 0.4556], ["In", 0.2983, 0.2769, 0.4448], ["In", 0.0985, 0.5002, 0.4725], ["In", 0.2827, 0.7636, 0.4659], ["In", 0.5062, 0.9934, 0.4629], ["In", 0.7252, 0.2406, 0.4637], ["In", 0.5244, 0.5078, 0.4367], ["In", 0.7452, 0.7221, 0.4515], ["As", 0.1399, 0.3821, 0.4094], ["As", 0.3891, 0.1121, 0.4104], ["As", 0.1358, 0.8703, 0.4173], ["As", 0.3797, 0.6428, 0.4083], ["As", 0.6464, 0.3629, 0.4042], ["As", 0.8723, 0.1294, 0.4178], ["As", 0.6365, 0.8796, 0.4147], ["As", 0.8982, 0.611, 0.4149], ["In", 0.9966, 0.2522, 0.368], ["In", 0.2497, 0.998, 0.3666], ["In", 0.9976, 0.7488, 0.3681], ["In", 0.2591, 0.5122, 0.3643], ["In", 0.5027, 0.2486, 0.3646], ["In", 0.7554, 0.0047, 0.3673], ["In", 0.5106, 0.763, 0.3655], ["In", 0.7666, 0.5115, 0.3655], ["As", 0.125, 0.125, 0.321], ["As", 0.375, 0.375, 0.321], ["As", 0.125, 0.625, 0.321], ["As", 0.375, 0.875, 0.321], ["As", 0.625, 0.125, 0.321], ["As", 0.875, 0.375, 0.321], ["As", 0.625, 0.625, 0.321], ["As", 0.875, 0.875, 0.321], ["In", 0.0, 0.0, 0.2751], ["In", 0.25, 0.25, 0.2751], ["In", 0.0, 0.5, 0.2751], ["In", 0.25, 0.75, 0.2751], ["In", 0.5, 0.0, 0.2751], ["In", 0.75, 0.25, 0.2751], ["In", 0.5, 0.5, 0.2751], ["In", 0.75, 0.75, 0.2751], ["As", 0.125, 0.375, 0.2293], ["As", 0.375, 0.125, 0.2293], ["As", 0.125, 0.875, 0.2293], ["As", 0.375, 0.625, 0.2293], ["As", 0.625, 0.375, 0.2293], ["As", 0.875, 0.125, 0.2293], ["As", 0.625, 0.875, 0.2293], ["As", 0.875, 0.625, 0.2293], ["In", 0.0, 0.25, 0.1834], ["In", 0.25, 0.0, 0.1834], ["In", 0.0, 0.75, 0.1834], ["In", 0.25, 0.5, 0.1834], ["In", 0.5, 0.25, 0.1834], ["In", 0.75, 0.0, 0.1834], ["In", 0.5, 0.75, 0.1834], ["In", 0.75, 0.5, 0.1834], ["As", 0.125, 0.125, 0.1376], ["As", 0.375, 0.375, 0.1376], ["As", 0.125, 0.625, 0.1376], ["As", 0.375, 0.875, 0.1376], ["As", 0.625, 0.125, 0.1376], ["As", 0.875, 0.375, 0.1376], ["As", 0.625, 0.625, 0.1376], ["As", 0.875, 0.875, 0.1376], ["In", 0.9879, 0.0109, 0.095], ["In", 0.2373, 0.2639, 0.0925], ["In", 0.0014, 0.5025, 0.0924], ["In", 0.2465, 0.7513, 0.0904], ["In", 0.502, 0.0016, 0.0921], ["In", 0.7309, 0.261, 0.0913], ["In", 0.5013, 0.4944, 0.0928], ["In", 0.7553, 0.749, 0.0917], ["As", 0.1283, 0.3986, 0.0411], ["As", 0.3468, 0.1117, 0.0521], ["As", 0.0874, 0.8633, 0.051], ["As", 0.3861, 0.6259, 0.0496], ["As", 0.5899, 0.3582, 0.041], ["As", 0.8706, 0.1457, 0.0493], ["As", 0.6469, 0.8897, 0.0444], ["As", 0.8704, 0.6159, 0.0454], ["In", 0.9803, 0.2833, 0.0033], ["In", 0.1803, 0.0213, 0.0139], ["In", 0.9931, 0.7273, 0.995], ["In", 0.274, 0.5176, 0.9941], ["In", 0.4052, 0.2515, 0.9994], ["In", 0.8024, 0.9917, 0.0018], ["In", 0.5293, 0.7465, 0.0073], ["In", 0.7341, 0.4864, 0.0061], ["O", 0.3225, 0.3694, 0.9666], ["Al", 0.6333, 0.6667, 0.9366], ["O", 0.6265, 0.6101, 0.4717], ["O", 0.2526, 0.8428, 0.5227], ["O", 0.8302, 0.3732, 0.9773], ["O", 0.7085, 0.247, 0.6445], ["Al", 0.488, 0.7724, 0.5308], ["Al", 0.405, 0.5601, 0.9045], ["O", 0.145, 0.8229, 0.6029], ["O", 0.4884, 0.8015, 0.7851], ["Al", 0.596, 0.5877, 0.5236], ["O", 0.4479, 0.6298, 0.5287], ["O", 0.9589, 0.5498, 0.5047], ["Al", 0.7071, 0.8587, 0.6417], ["O", 0.3712, 0.2512, 0.7747], ["O", 0.3298, 0.6189, 0.9457], ["O", 0.6936, 0.5412, 0.5589], ["O", 0.9134, 0.9892, 0.9559], ["Al", 0.9349, 0.684, 0.5234], ["Al", 0.5325, 0.8943, 0.9064], ["O", 0.2332, 0.4357, 0.7768], ["Al", 0.6406, 0.4823, 0.6493], ["O", 0.3726, 0.7299, 0.6366], ["Al", 0.8115, 0.553, 0.5902], ["O", 0.4474, 0.2521, 0.5385], ["O", 0.9953, 0.2197, 0.8463], ["O", 0.7866, 0.235, 0.7261], ["O", 0.9303, 0.6227, 0.8608], ["O", 0.0497, 0.836, 0.8706], ["Al", 0.8489, 0.2366, 0.8496], ["O", 0.7451, 0.627, 0.907], ["O", 0.0609, 0.1075, 0.5041], ["O", 0.5744, 0.7954, 0.9415], ["Al", 0.6518, 0.5455, 0.8715], ["Ta", 0.5165, 0.9463, 0.8029], ["Al", 0.9158, 0.0262, 0.6462], ["O", 0.8418, 0.9112, 0.8814], ["Al", 0.3407, 0.943, 0.5433], ["O", 0.1594, 0.0283, 0.7273], ["O", 0.7627, 0.2671, 0.8052], ["Al", 0.4665, 0.1458, 0.6686], ["Ta", 0.7198, 0.1668, 0.5985], ["O", 0.0567, 0.7467, 0.5247], ["Al", 0.6669, 0.258, 0.6974], ["O", 0.409, 0.963, 0.9138], ["Al", 0.3147, 0.5701, 0.5322], ["O", 0.7428, 0.8609, 0.5923], ["O", 0.0385, 0.7939, 0.7974], ["Al", 0.1142, 0.2291, 0.5198], ["O", 0.5469, 0.5659, 0.6789], ["O", 0.6448, 0.6256, 0.9865], ["Al", 0.2685, 0.6328, 0.6218], ["Al", 0.5777, 0.4903, 0.7262], ["O", 0.2235, 0.2084, 0.8192], ["O", 0.6236, 0.7342, 0.5372], ["O", 0.5997, 0.1142, 0.6868], ["O", 0.3879, 0.4193, 0.8942], ["Al", 0.1772, 0.9701, 0.6254], ["O", 0.9396, 0.5209, 0.935], ["Al", 0.6171, 0.7409, 0.7118], ["Al", 0.8967, 0.3842, 0.9282], ["O", 0.958, 0.9327, 0.7437], ["O", 0.4661, 0.2944, 0.6723], ["O", 0.078, 0.1309, 0.9864], ["Ta", 0.9779, 0.5015, 0.7401], ["Al", 0.9642, 0.9037, 0.9079], ["O", 0.4331, 0.0458, 0.6349], ["O", 0.4263, 0.0376, 0.519], ["O", 0.7877, 0.16, 0.8897], ["O", 0.3411, 0.4318, 0.5412], ["Al", 0.0587, 0.7838, 0.6455], ["Al", 0.2262, 0.1346, 0.7002], ["O", 0.0475, 0.6444, 0.7436], ["O", 0.9515, 0.4723, 0.794], ["O", 0.242, 0.6415, 0.5699], ["Al", 0.4398, 0.2833, 0.7288], ["O", 0.8709, 0.3779, 0.8744], ["O", 0.8073, 0.9438, 0.6692], ["O", 0.5572, 0.875, 0.6441], ["O", 0.0412, 0.3513, 0.5096], ["O", 0.2324, 0.5987, 0.4899], ["O", 0.76, 0.0348, 0.7463], ["O", 0.5176, 0.0238, 0.7564], ["O", 0.6612, 0.8752, 0.7241], ["O", 0.4736, 0.8452, 0.8576], ["O", 0.9821, 0.3534, 0.7146], ["Al", 0.2348, 0.2955, 0.7758], ["Al", 0.1179, 0.3593, 0.6945], ["O", 0.3753, 0.6441, 0.8625], ["O", 0.3673, 0.1505, 0.7069], ["O", 0.2393, 0.0345, 0.8803], ["Al", 0.3842, 0.7433, 0.7491], ["O", 0.1385, 0.3391, 0.6459], ["O", 0.3817, 0.8179, 0.9904], ["O", 0.845, 0.0821, 0.6032], ["O", 0.0367, 0.9432, 0.6427], ["Ta", 0.4149, 0.8962, 0.6277], ["O", 0.9569, 0.1397, 0.6727], ["O", 0.4177, 0.389, 0.4634], ["Al", 0.8149, 0.1503, 0.7726], ["Al", 0.756, 0.7729, 0.5538], ["O", 0.582, 0.4357, 0.5159], ["O", 0.7966, 0.3706, 0.497], ["O", 0.3355, 0.1675, 0.9495], ["O", 0.3352, 0.2965, 0.6072], ["O", 0.1716, 0.2315, 0.5688], ["Al", 0.7125, 0.4027, 0.5415], ["O", 0.6541, 0.9652, 0.8225], ["Al", 0.3324, 0.5198, 0.7572], ["O", 0.2799, 0.9826, 0.5878], ["O", 0.6084, 0.1321, 0.49], ["O", 0.2725, 0.7969, 0.903], ["O", 0.6592, 0.4055, 0.6945], ["Al", 0.4653, 0.7015, 0.826], ["O", 0.4731, 0.7403, 0.7077], ["Al", 0.2015, 0.2396, 0.62], ["Al", 0.2533, 0.7181, 0.859], ["O", 0.4352, 0.4383, 0.7334], ["O", 0.2492, 0.2568, 0.503], ["O", 0.8575, 0.5524, 0.7149], ["O", 0.7564, 0.5354, 0.8304], ["O", 0.2229, 0.9423, 0.9596], ["Al", 0.6643, 0.5734, 0.7932], ["O", 0.7067, 0.7333, 0.6697], ["Al", 0.3119, 0.2912, 0.9156], ["O", 0.3516, 0.5228, 0.642], ["O", 0.2745, 0.915, 0.6635], ["O", 0.1581, 0.6959, 0.9835], ["Al", 0.8342, 0.6656, 0.6797], ["Al", 0.4257, 0.3914, 0.6324], ["O", 0.9629, 0.2554, 0.9404], ["O", 0.0932, 0.0257, 0.8112], ["Ta", 0.1227, 0.1502, 0.8598], ["Al", 0.6302, 0.0178, 0.7241], ["Al", 0.9942, 0.1135, 0.9432], ["Al", 0.1646, 0.7678, 0.5554], ["Al", 0.2132, 0.897, 0.7114], ["O", 0.2897, 0.8449, 0.7488], ["O", 0.4423, 0.835, 0.486], ["O", 0.1481, 0.6364, 0.8477], ["O", 0.5786, 0.2561, 0.7434], ["O", 0.1063, 0.7984, 0.7029], ["Al", 0.0403, 0.0408, 0.7606], ["O", 0.5952, 0.0925, 0.5796], ["O", 0.3008, 0.6246, 0.7169], ["Al", 0.8171, 0.9082, 0.7232], ["Al", 0.8909, 0.6376, 0.9121], ["O", 0.1959, 0.116, 0.6477], ["Al", 0.456, 0.3773, 0.5134], ["O", 0.1542, 0.6574, 0.6513], ["O", 0.1823, 0.2584, 0.7261], ["Ta", 0.7528, 0.0237, 0.8658], ["O", 0.8609, 0.7652, 0.725], ["O", 0.2553, 0.8484, 0.8323], ["O", 0.6401, 0.6286, 0.7456], ["Al", 0.3067, 0.2871, 0.5535], ["Al", 0.9216, 0.2222, 0.7108], ["O", 0.6331, 0.9911, 0.9005], ["O", 0.8345, 0.088, 0.8211], ["Al", 0.628, 0.308, 0.7904], ["O", 0.6174, 0.4466, 0.7769], ["Al", 0.9968, 0.7872, 0.7441], ["Al", 0.4195, 0.6332, 0.6746], ["Ta", 0.2682, 0.78, 0.958], ["O", 0.9401, 0.7629, 0.9361], ["O", 0.033, 0.045, 0.8994], ["Al", 0.8872, 0.4911, 0.8404], ["Al", 0.1551, 0.6396, 0.7039], ["O", 0.9387, 0.7124, 0.6499], ["Al", 0.4966, 0.3374, 0.8689], ["O", 0.8256, 0.7704, 0.505], ["O", 0.3897, 0.6309, 0.7848], ["O", 0.861, 0.6738, 0.5691], ["O", 0.7682, 0.5474, 0.6394], ["Al", 0.9186, 0.4166, 0.5207], ["Al", 0.2983, 0.0413, 0.9293], ["Al", 0.3904, 0.1887, 0.8237], ["O", 0.5531, 0.4278, 0.6132], ["O", 0.8601, 0.4309, 0.568], ["O", 0.4401, 0.8572, 0.5702], ["O", 0.1791, 0.2479, 0.8983], ["O", 0.1209, 0.4957, 0.7082], ["O", 0.545, 0.5842, 0.9098], ["Al", 0.1158, 0.8922, 0.8263], ["O", 0.4068, 0.0371, 0.8283], ["O", 0.711, 0.2665, 0.557], ["Al", 0.3407, 0.934, 0.8646], ["O", 0.5876, 0.6329, 0.8326], ["Al", 0.0309, 0.7087, 0.8415], ["Al", 0.5278, 0.1332, 0.5353], ["O", 0.5275, 0.2598, 0.8244], ["O", 0.3959, 0.2294, 0.8764], ["O", 0.9597, 0.1585, 0.7576], ["O", 0.6163, 0.4081, 0.8736]]}, "structure_after_r2scan": {"lattice_angstrom": [[12.219, 0.0, 0.0], [0.0, 12.219, 0.0], [0.0, 0.0, 33.311]], "sites_fractional": [["In", 0.029, 0.0141, 0.4554], ["In", 0.3021, 0.2717, 0.4455], ["In", 0.1096, 0.4922, 0.4751], ["In", 0.2893, 0.7562, 0.4672], ["In", 0.5089, 0.9871, 0.4633], ["In", 0.7285, 0.2351, 0.4654], ["In", 0.5285, 0.5007, 0.4372], ["In", 0.7487, 0.7176, 0.4524], ["As", 0.1429, 0.3786, 0.4104], ["As", 0.391, 0.1066, 0.4106], ["As", 0.1391, 0.8632, 0.4179], ["As", 0.3839, 0.6368, 0.4091], ["As", 0.6508, 0.3564, 0.4046], ["As", 0.874, 0.1253, 0.4181], ["As", 0.6399, 0.8753, 0.415], ["As", 0.8995, 0.6063, 0.4148], ["In", 0.997, 0.2512, 0.3691], ["In", 0.2478, 0.9958, 0.3673], ["In", 0.9969, 0.7473, 0.3688], ["In", 0.2586, 0.5108, 0.3651], ["In", 0.502, 0.2472, 0.3654], ["In", 0.7552, 0.0036, 0.3675], ["In", 0.5104, 0.7615, 0.3662], ["In", 0.7649, 0.5099, 0.366], ["As", 0.125, 0.125, 0.321], ["As", 0.375, 0.375, 0.321], ["As", 0.125, 0.625, 0.321], ["As", 0.375, 0.875, 0.321], ["As", 0.625, 0.125, 0.321], ["As", 0.875, 0.375, 0.321], ["As", 0.625, 0.625, 0.321], ["As", 0.875, 0.875, 0.321], ["In", 0.0, 0.0, 0.2751], ["In", 0.25, 0.25, 0.2751], ["In", 0.0, 0.5, 0.2751], ["In", 0.25, 0.75, 0.2751], ["In", 0.5, 0.0, 0.2751], ["In", 0.75, 0.25, 0.2751], ["In", 0.5, 0.5, 0.2751], ["In", 0.75, 0.75, 0.2751], ["As", 0.125, 0.375, 0.2293], ["As", 0.375, 0.125, 0.2293], ["As", 0.125, 0.875, 0.2293], ["As", 0.375, 0.625, 0.2293], ["As", 0.625, 0.375, 0.2293], ["As", 0.875, 0.125, 0.2293], ["As", 0.625, 0.875, 0.2293], ["As", 0.875, 0.625, 0.2293], ["In", 0.0, 0.25, 0.1834], ["In", 0.25, 0.0, 0.1834], ["In", 0.0, 0.75, 0.1834], ["In", 0.25, 0.5, 0.1834], ["In", 0.5, 0.25, 0.1834], ["In", 0.75, 0.0, 0.1834], ["In", 0.5, 0.75, 0.1834], ["In", 0.75, 0.5, 0.1834], ["As", 0.125, 0.125, 0.1376], ["As", 0.375, 0.375, 0.1376], ["As", 0.125, 0.625, 0.1376], ["As", 0.375, 0.875, 0.1376], ["As", 0.625, 0.125, 0.1376], ["As", 0.875, 0.375, 0.1376], ["As", 0.625, 0.625, 0.1376], ["As", 0.875, 0.875, 0.1376], ["In", 0.9884, 0.0092, 0.094], ["In", 0.2386, 0.2624, 0.092], ["In", 0.0013, 0.5021, 0.0917], ["In", 0.2477, 0.7503, 0.0904], ["In", 0.5029, 0.0004, 0.0917], ["In", 0.7318, 0.2596, 0.0909], ["In", 0.5021, 0.4931, 0.0921], ["In", 0.7543, 0.7495, 0.0914], ["As", 0.1289, 0.3966, 0.0407], ["As", 0.3479, 0.1107, 0.0515], ["As", 0.0881, 0.8598, 0.0506], ["As", 0.3838, 0.6234, 0.0493], ["As", 0.5892, 0.354, 0.0407], ["As", 0.8683, 0.142, 0.0484], ["As", 0.6456, 0.8898, 0.0436], ["As", 0.8682, 0.615, 0.0452], ["In", 0.9799, 0.2794, 0.0034], ["In", 0.181, 0.0194, 0.0138], ["In", 0.992, 0.7251, 0.9948], ["In", 0.2703, 0.5186, 0.9929], ["In", 0.4031, 0.252, 0.9985], ["In", 0.795, 0.9934, 0.9986], ["In", 0.5276, 0.7439, 0.0076], ["In", 0.7329, 0.4826, 0.006], ["O", 0.3196, 0.3696, 0.9659], ["Al", 0.6319, 0.6623, 0.9371], ["O", 0.6325, 0.6018, 0.4714], ["O", 0.2596, 0.8344, 0.5235], ["O", 0.8275, 0.3688, 0.9768], ["O", 0.7104, 0.236, 0.6451], ["Al", 0.4967, 0.7651, 0.531], ["Al", 0.4045, 0.5566, 0.9045], ["O", 0.1482, 0.8142, 0.6031], ["O", 0.4902, 0.7937, 0.7865], ["Al", 0.6041, 0.5798, 0.5237], ["O", 0.4568, 0.6223, 0.5294], ["O", 0.965, 0.5423, 0.5036], ["Al", 0.7129, 0.8487, 0.6424], ["O", 0.3722, 0.2439, 0.7749], ["O", 0.3286, 0.6182, 0.9448], ["O", 0.6998, 0.5341, 0.5594], ["O", 0.9136, 0.9852, 0.9553], ["Al", 0.9428, 0.6764, 0.5229], ["Al", 0.5327, 0.8925, 0.9076], ["O", 0.2354, 0.4286, 0.7767], ["Al", 0.6459, 0.4727, 0.6501], ["O", 0.3786, 0.7198, 0.6373], ["Al", 0.8181, 0.5458, 0.5909], ["O", 0.4529, 0.2432, 0.5387], ["O", 0.9953, 0.2151, 0.8458], ["O", 0.7896, 0.2249, 0.7268], ["O", 0.9294, 0.6177, 0.8613], ["O", 0.0505, 0.8319, 0.8715], ["Al", 0.8494, 0.2312, 0.8503], ["O", 0.7442, 0.621, 0.9078], ["O", 0.0656, 0.1029, 0.5025], ["O", 0.572, 0.7907, 0.9423], ["Al", 0.6519, 0.5378, 0.8728], ["Ta", 0.514, 0.9404, 0.8046], ["Al", 0.9211, 0.0171, 0.6473], ["O", 0.8422, 0.904, 0.8807], ["Al", 0.3472, 0.9341, 0.5448], ["O", 0.1627, 0.0195, 0.7278], ["O", 0.7633, 0.259, 0.8057], ["Al", 0.471, 0.1343, 0.67], ["Ta", 0.7259, 0.1577, 0.5991], ["O", 0.0668, 0.7352, 0.5237], ["Al", 0.6698, 0.2477, 0.6983], ["O", 0.4113, 0.9647, 0.9147], ["Al", 0.3242, 0.5623, 0.5338], ["O", 0.7485, 0.8508, 0.593], ["O", 0.0421, 0.785, 0.7985], ["Al", 0.1207, 0.2214, 0.5206], ["O", 0.5529, 0.5576, 0.6796], ["O", 0.6432, 0.6219, 0.9871], ["Al", 0.2742, 0.623, 0.6229], ["Al", 0.582, 0.4809, 0.7268], ["O", 0.224, 0.2025, 0.8193], ["O", 0.633, 0.7279, 0.5357], ["O", 0.6039, 0.1033, 0.6882], ["O", 0.3865, 0.4163, 0.8937], ["Al", 0.1823, 0.961, 0.6266], ["O", 0.9394, 0.5167, 0.9356], ["Al", 0.6225, 0.7308, 0.7124], ["Al", 0.8965, 0.3799, 0.9286], ["O", 0.9625, 0.9236, 0.7444], ["O", 0.4699, 0.2833, 0.673], ["O", 0.078, 0.1275, 0.9862], ["Ta", 0.982, 0.4929, 0.7408], ["Al", 0.9634, 0.8998, 0.908], ["O", 0.439, 0.0357, 0.6356], ["O", 0.4311, 0.0286, 0.5197], ["O", 0.7887, 0.1557, 0.8906], ["O", 0.3497, 0.4237, 0.5418], ["Al", 0.064, 0.7749, 0.6462], ["Al", 0.2298, 0.1256, 0.701], ["O", 0.0529, 0.6351, 0.7442], ["O", 0.9539, 0.4655, 0.7949], ["O", 0.2493, 0.6332, 0.5708], ["Al", 0.4425, 0.2741, 0.7294], ["O", 0.8717, 0.3724, 0.8749], ["O", 0.8129, 0.9338, 0.6699], ["O", 0.5633, 0.8645, 0.6445], ["O", 0.0494, 0.3452, 0.5107], ["O", 0.2443, 0.5895, 0.4906], ["O", 0.7633, 0.0246, 0.7475], ["O", 0.518, 0.0102, 0.7564], ["O", 0.6669, 0.8645, 0.7247], ["O", 0.4745, 0.8428, 0.859], ["O", 0.9855, 0.3446, 0.715], ["Al", 0.2361, 0.2886, 0.7758], ["Al", 0.1196, 0.3506, 0.694], ["O", 0.3758, 0.6406, 0.8626], ["O", 0.3706, 0.1401, 0.7077], ["O", 0.2388, 0.0304, 0.8807], ["Al", 0.3889, 0.7351, 0.7497], ["O", 0.1403, 0.3295, 0.6454], ["O", 0.3786, 0.8149, 0.9909], ["O", 0.8509, 0.0726, 0.6039], ["O", 0.0422, 0.9345, 0.6437], ["Ta", 0.4205, 0.886, 0.6285], ["O", 0.9608, 0.131, 0.6739], ["O", 0.4245, 0.3808, 0.4639], ["Al", 0.8172, 0.1411, 0.7735], ["Al", 0.7645, 0.7652, 0.5539], ["O", 0.5904, 0.4268, 0.5156], ["O", 0.8037, 0.3644, 0.4971], ["O", 0.3331, 0.1675, 0.9495], ["O", 0.3397, 0.2889, 0.6078], ["O", 0.1789, 0.2195, 0.5693], ["Al", 0.7209, 0.3952, 0.5424], ["O", 0.6502, 0.9666, 0.8244], ["Al", 0.3361, 0.511, 0.7572], ["O", 0.2858, 0.971, 0.5891], ["O", 0.6114, 0.1246, 0.49], ["O", 0.2799, 0.7995, 0.9029], ["O", 0.6628, 0.3954, 0.6952], ["Al", 0.4669, 0.6932, 0.8261], ["O", 0.4782, 0.7316, 0.7085], ["Al", 0.2069, 0.2303, 0.6206], ["Al", 0.2546, 0.7151, 0.8604], ["O", 0.4387, 0.4291, 0.7334], ["O", 0.2545, 0.2516, 0.5036], ["O", 0.8629, 0.544, 0.715], ["O", 0.7566, 0.5262, 0.8317], ["O", 0.222, 0.9407, 0.9593], ["Al", 0.6656, 0.5644, 0.7943], ["O", 0.7125, 0.7235, 0.6703], ["Al", 0.309, 0.2901, 0.9151], ["O", 0.3572, 0.5128, 0.6429], ["O", 0.2789, 0.9049, 0.6645], ["O", 0.1561, 0.6919, 0.9821], ["Al", 0.8409, 0.6587, 0.6809], ["Al", 0.431, 0.3818, 0.6336], ["O", 0.963, 0.2515, 0.9404], ["O", 0.0943, 0.019, 0.8115], ["Ta", 0.1223, 0.1461, 0.86], ["Al", 0.6334, 0.0063, 0.7256], ["Al", 0.9945, 0.1096, 0.9432], ["Al", 0.1712, 0.7585, 0.5562], ["Al", 0.2169, 0.8881, 0.7123], ["O", 0.294, 0.8361, 0.7494], ["O", 0.4504, 0.8261, 0.4859], ["O", 0.1487, 0.632, 0.8521], ["O", 0.5807, 0.2463, 0.7442], ["O", 0.1106, 0.7893, 0.7036], ["Al", 0.0435, 0.0329, 0.7609], ["O", 0.6018, 0.0835, 0.5796], ["O", 0.3054, 0.6158, 0.7171], ["Al", 0.8217, 0.8991, 0.7242], ["Al", 0.8899, 0.633, 0.9126], ["O", 0.2012, 0.1069, 0.6483], ["Al", 0.4637, 0.3686, 0.514], ["O", 0.1593, 0.649, 0.6518], ["O", 0.1855, 0.2505, 0.7258], ["Ta", 0.7534, 0.0189, 0.8671], ["O", 0.8666, 0.7563, 0.7256], ["O", 0.2556, 0.8429, 0.8327], ["O", 0.6449, 0.6191, 0.7465], ["Al", 0.313, 0.2794, 0.5543], ["Al", 0.9247, 0.2138, 0.7118], ["O", 0.6377, 0.9858, 0.9041], ["O", 0.8356, 0.0801, 0.8222], ["Al", 0.6289, 0.2993, 0.7911], ["O", 0.6195, 0.4377, 0.7776], ["Al", 0.0017, 0.7781, 0.7452], ["Al", 0.425, 0.6236, 0.6756], ["Ta", 0.2668, 0.7793, 0.9579], ["O", 0.9385, 0.7591, 0.936], ["O", 0.0324, 0.0417, 0.8992], ["Al", 0.8887, 0.4852, 0.841], ["Al", 0.1593, 0.6303, 0.7044], ["O", 0.9439, 0.703, 0.6499], ["Al", 0.4954, 0.3323, 0.8694], ["O", 0.8344, 0.7648, 0.5048], ["O", 0.3941, 0.6213, 0.7849], ["O", 0.8685, 0.6649, 0.5684], ["O", 0.7728, 0.5374, 0.6397], ["Al", 0.9256, 0.4097, 0.5209], ["Al", 0.2985, 0.0407, 0.9294], ["Al", 0.3896, 0.1833, 0.8243], ["O", 0.5581, 0.4179, 0.6141], ["O", 0.8667, 0.4245, 0.5679], ["O", 0.4474, 0.8483, 0.5706], ["O", 0.1769, 0.2451, 0.8981], ["O", 0.1234, 0.4871, 0.7076], ["O", 0.5441, 0.5793, 0.9104], ["Al", 0.1166, 0.8864, 0.8272], ["O", 0.4045, 0.0326, 0.8288], ["O", 0.7201, 0.2579, 0.5572], ["Al", 0.34, 0.9276, 0.8663], ["O", 0.5884, 0.6242, 0.8334], ["Al", 0.032, 0.703, 0.8434], ["Al", 0.5328, 0.1242, 0.5359], ["O", 0.5274, 0.2547, 0.8251], ["O", 0.3939, 0.2258, 0.8766], ["O", 0.9621, 0.1497, 0.7583], ["O", 0.6155, 0.4006, 0.8761]]}, "definitions": "The barrier for holes is the channel's valence edge less the insulator's, and that for electrons is the insulator's conduction edge less the channel's. By our own rule, the glass's valence edge passes over one filled level for every 20 anions, which in oxides usually puts it 0.2 to 0.7 eV under the highest, and with nitrogen can put it further. Its conduction edge passes over up to as many empty levels that are spread over fewer than ten atoms.", "run_times": ["r²SCAN and HSE06 on the channel's crystal in our DFT code (8 atoms): 52 s on 16 vCPUs (AMD EPYC).", "melt, quench and vibrations of the glass with PET-MAD, 6 runs (120 atoms): 1,662 to 2,682 s each on 4 vCPUs (AMD EPYC).", "r²SCAN relaxation of the glass in our DFT code, 6 runs (120 atoms): 97 to 299 s each on 16 vCPUs (AMD EPYC, Intel Xeon).", "levels of the glass in our DFT code, once with HSE06 and twice with dielectric-dependent PBE0, 6 runs (120 atoms): 149 to 371 s each on 16 vCPUs (AMD EPYC, Intel Xeon).", "melt and quench of the insulator on the channel with PET-MAD, 10 runs (282 atoms): 761 to 1,756 s each on 16 vCPUs (AMD EPYC, Intel Xeon).", "r²SCAN relaxation of the stack in our DFT code, 10 runs (282 atoms): 248 to 1,060 s each on 16 vCPUs (AMD EPYC, Intel Xeon)."]}